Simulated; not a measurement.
{"formula": "VCoRuIr", "space_group": "Pmmm", "property": "magnetocrystalline anisotropy and orbital moments", "method": {"name": "r²SCAN with spin–orbit coupling, in the projected form, by second variation, summed by tetrahedra", "program": "dft", "known_error": "On 20 ferromagnetic metals in our tests, given their measured structures and orders, it had the measured easy direction for 16 and the anisotropy constant within a factor of two for 10, but another order can reverse its sign. r²SCAN has no unique form for spins that can tilt. On 60 random magnets with small cells, in the DFT code but with smearing, older PAW data and coarser k-meshes, the spin–orbit part in its multicollinear form, which we trust less, differed from the projected form's by a median of 21%, and had the other sign for 6. In the projected form, second variation came within 10% of self-consistent runs for 56 of the 58 of those that had both."}, "notes": ["With so heavy an element, second variation can be a third off a self-consistent result.", "The anisotropy is for 0 K, and includes the dipolar energy. We haven't tested the orbital moments against measurements.", "The remaining notes are on the crystal's structure and ground state.", "r²SCAN puts the magnetic metals Cr, Fe and Co too low in energy beside many of their compounds, so one that has been made can seem unstable, most of all where that element is among its competing phases.", "r²SCAN can give a metal moments that are too large, or that the real one lacks, and can choose the wrong order."], "structure": {"cell": {"a": 3.596, "b": 3.762, "c": 3.779}, "sites": [["V", "1a", 0, 0, 0], ["Co", "1g", 0, 0.5, 0.5], ["Ru", "1f", 0.5, 0.5, 0], ["Ir", "1d", 0.5, 0, 0.5]], "relaxed_in": "r²SCAN", "starting_structure": "a calculated one from the Alexandria database"}, "values": {"anisotropy_constant_MJ_per_m3": 0.57, "anisotropy_energy_meV_per_magnetic_atom": 0.18, "easy_axis": "b", "hard_axis": "a", "direction_is_clear_of_the_k_point_error": true, "orbital_moments_μB": {"spins along b": {"Co": 0.061}, "spins along c": {"Co": 0.041}}}, "ground_state": {"method": "r²SCAN", "program": "dft", "energy_above_hull_meV_per_atom": 67, "magnetic_order": "antiferromagnetic"}, "notes_on_the_results": {"notes": ["In the calculated order, spins are parallel out to 3.60 Å, and opposed in all of the Co–Co pairs at 3.76 Å and in all at 3.78 Å. The real crystal's pattern can be another.", "Spin–orbit coupling is added to the collinear state by second variation. In r²SCAN the spin moments within atomic spheres are Co ±1.30 μB.", "The easiest direction is b. Spins along c cost 0.183 meV per magnetic atom more, and along a, the hardest, 0.271. The barrier between the first two is K = 0.57 MJ/m³, to within about 0.07 from the k-points and how they are summed.", "In meV per magnetic atom, the energy along c less that along b is made of +0.201 from spin–orbit coupling in second variation with smearing, −0.018 from removing the smearing and +0.000 from the dipolar fields between the atoms (without a sample's shape). Half the change in each element's spin–orbit energy is V −0.010, Co −0.058, Ru +0.066, Ir +0.209. That splits what two elements cause together equally between them, and would add up to the first part if second order were exact.", "Orbital moments are means over a site's atoms, projected on orthogonalised (Löwdin) atomic orbitals, in second variation, and positive where parallel to the atom's spin.", "The dipolar part is summed over the spin density of the run without spin–orbit coupling. It leaves out each atom's field on itself, taking an atom to be all the points that lie nearest to it.", "In its projected form, r²SCAN sees the spin density only along the direction that is being tested, so a tilt of the spins away from that direction has no exchange field.", "The finest k-mesh has 11,664 points. The directions' energies are summed on it by tetrahedra, which have no smearing but converge more slowly with the k-mesh. The density, the spin and orbital moments and the elements' shares have a Gaussian smearing of 0.1 eV. The PAW data and the cutoff, of 627 eV, are the defaults of the DFT code."]}, "run_times": {"this_property": ["r²SCAN single point (8 atoms, 432 k-points, spin-polarised): 43 s on 4 vCPUs (Intel Xeon).", "NumPy and SciPy, dipolar sum over the spin density: 6 s on 4 vCPUs (Intel Xeon).", "r²SCAN single point with force-theorem magnetic anisotropy, continued from the converged state, 2 runs (8 atoms, 432 k-points, spin-polarised): 6.1 min (3,456-point k-mesh for the non-self-consistent bands) and 14 min (11,664-point k-mesh for the non-self-consistent bands) on 4 vCPUs (Intel Xeon).", "Together these used 82 vCPU-minutes."]}}